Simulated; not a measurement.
{"formula": "LiMoS2", "space_group": "P-1", "property": "Seebeck coefficient against doping and temperature", "of": {"carriers": "holes"}, "method": {"name": "Boltzmann equation at a constant relaxation time, on r²SCAN's bands with spin–orbit coupling", "program": "The DFT code and BoltzTraP2 26.3.1", "known_error": "In our only tests with gaps over 1 eV in r²SCAN, on three oxides and TiCoSb, whose gaps reach 2.2 eV, it fell short of all 14 measured coefficients, typically by a third."}, "notes": ["BoltzTraP2 interpolated the bands from 381 k-points that symmetry leaves distinct, and misses further points near the edges by about 1 meV.", "Each mass is that of one parabolic band with as many holes and the same conductivity or Seebeck coefficient. Those are of the holes alone, and count the undoped crystal's own among them.", "The values without an axis are for grains of all orientations side by side. In so low a symmetry the axes are the conductivity's principal ones, which are found anew at each doping and temperature.", "While one sign of carrier conducts, the coefficient depends on how the relaxation time changes with energy, and not on its length. The second set of values has scattering in proportion to the density of states, which in doped crystals missed measurements by more, nearly always falling short, and sometimes had the wrong sign.", "Doping only moves the Fermi level in the static crystal's bands, which is crude at 10²¹ per cm³. Phonon drag and polarons are left out, and whether the crystal can be so doped or so heated isn't calculated.", "The remaining notes are on the crystal's structure and ground state.", "The gap in r²SCAN is typically 20 to 30% too narrow, by our tests."], "caution": "Some of these results are doubtful; see the notes after them.", "structure": {"cell": {"a": 6.261, "b": 6.646, "c": 6.774, "alpha": 61.05, "beta": 89.86, "gamma": 89.76}, "sites": [["Li", "2i", 0.0093, 0.4816, 0.2904], ["Li", "2i", 0.0209, 0.9903, 0.2596], ["Mo", "2i", 0.4965, 0.942, 0.808], ["Mo", "2i", 0.4999, 0.508, 0.7911], ["S", "2i", 0.2272, 0.6558, 0.931], ["S", "2i", 0.2545, 0.1817, 0.8958], ["S", "2i", 0.2804, 0.1535, 0.4294], ["S", "2i", 0.3, 0.678, 0.4091]], "relaxed_in": "r²SCAN", "starting_structure": "a calculated one from the Materials Project"}, "values": {"net_doping_per_cm3": [1e+18, 1e+19, 1e+20, 1e+21], "seebeck_coefficient_microvolt_per_K": {"300 K": [742, 544, 346, 150], "600 K": [790, 592, 394, 193], "900 K": [65, 591, 422, 223]}, "seebeck_coefficient_with_scattering_by_density_of_states_microvolt_per_K": {"300 K": [722, 524, 330, 153], "600 K": [788, 591, 393, 194], "900 K": [-103, 572, 420, 220]}, "seebeck_coefficient_by_axis_microvolt_per_K": {"best conducting": {"300 K": [755, 557, 359, 163], "600 K": [798, 600, 402, 199], "900 K": [161, 599, 421, 220]}, "second": {"300 K": [723, 524, 325, 117], "600 K": [753, 555, 356, 153], "900 K": [-168, 544, 386, 189]}, "third": {"300 K": [680, 482, 286, 108], "600 K": [833, 640, 444, 273], "900 K": [-8, 629, 522, 328]}}, "conductivity_over_relaxation_time_1e18_per_ohm_m_s": {"300 K": [0.0058, 0.058, 0.57, 5.6], "600 K": [0.0053, 0.053, 0.53, 5.1], "900 K": [0.013, 0.049, 0.48, 4.7]}, "conductivity_over_relaxation_time_by_axis_1e18_per_ohm_m_s": {"best conducting": {"300 K": [0.012, 0.12, 1.2, 12], "600 K": [0.012, 0.12, 1.2, 12], "900 K": [0.026, 0.11, 1.1, 11]}, "second": {"300 K": [0.0048, 0.048, 0.47, 4.2], "600 K": [0.0034, 0.034, 0.34, 3.0], "900 K": [0.0094, 0.027, 0.26, 2.3]}, "third": {"300 K": [0.00097, 0.0097, 0.092, 0.63], "600 K": [0.00078, 0.0078, 0.077, 0.75], "900 K": [0.0042, 0.011, 0.1, 1.1]}}, "undoped_seebeck_coefficient_microvolt_per_K": {"600 K": -553, "900 K": -300}, "undoped_seebeck_coefficient_with_scattering_by_density_of_states_microvolt_per_K": {"600 K": -756, "900 K": -406}, "undoped_seebeck_coefficient_by_axis_microvolt_per_K": {"best conducting": {"600 K": -549, "900 K": -260}, "second": {"600 K": -601, "900 K": -398}, "third": {"600 K": -445, "900 K": -298}}, "undoped_conductivity_over_relaxation_time_1e18_per_ohm_m_s": {"600 K": 0.00025, "900 K": 0.014}, "undoped_conductivity_over_relaxation_time_by_axis_1e18_per_ohm_m_s": {"best conducting": {"600 K": 0.00047, "900 K": 0.027}, "second": {"600 K": 0.0002, "900 K": 0.011}, "third": {"600 K": 7.6e-05, "900 K": 0.0046}}, "undoped_carriers_of_each_sign_per_cm3": {"600 K": 1.1e+16, "900 K": 8.8e+17}, "fermi_level_below_the_valence_band_top_eV": {"300 K": [-0.16, -0.1, -0.04, 0.03], "600 K": [-0.37, -0.25, -0.13, 0.0], "900 K": [-0.56, -0.41, -0.23, -0.04]}, "conductivity_mass_in_electron_masses": {"300 K": [4.9, 4.9, 4.9, 5.0], "600 K": [5.3, 5.3, 5.3, 5.5], "900 K": [5.8, 5.8, 5.9, 6.0]}, "seebeck_mass_in_electron_masses": {"300 K": [6.9, 6.9, 6.8, 6.1], "600 K": [5.0, 5.0, 5.0, 4.5], "900 K": [4.2, 4.2, 4.1, 3.9]}, "highest_power_factor_over_relaxation_time_1e10_W_per_m_K2_s": {"300 K": 13, "600 K": 19, "900 K": 23}, "doping_at_that_power_factor_per_cm3": {"300 K": 8e+20, "600 K": 1e+21, "900 K": 1e+21}, "seebeck_coefficient_at_that_power_factor_microvolt_per_K": {"300 K": 173, "600 K": 193, "900 K": 223}, "gap_of_these_bands_eV": 1.15}, "ground_state": {"method": "r²SCAN", "program": "dft", "energy_above_hull_meV_per_atom": 12, "magnetic_order": "none"}, "notes_on_the_results": {"notes": ["The undoped crystal's own electrons and holes change the coefficient by 10 μV/K or more up to 10¹⁹ per cm³ at 900 K, and the second set's often at heavier doping and lower temperature too. Those values hang on the gap, and on giving electrons and holes the same relaxation time. r²SCAN usually makes a gap too narrow. HSE06 gives these bands a gap of 1.59 eV.", "The bands have a gap of 1.15 eV, against a gap of 1.17 eV without spin–orbit coupling.", "Within 0.3 eV of their top, the valence bands have maxima at the zone-boundary point k = (0.5, 0, 0) (one valley), at the zone-boundary point k = (0.5, 0, 0) (one valley, 0.16 eV lower) and at a point near k = (−0.47, 0.01, 0.23) (2 valleys, 0.28 eV lower). Here k is in the reciprocal axes of the conventional cell. Valleys with a barrier of under 15 meV between them count as one.", "The undoped values hang on the gap, and the coefficient above all on the assumption that electrons and holes have the same relaxation time. At 600 K they hold only for a perfect crystal, since a real one's defects can outnumber so few carriers. At 600 K the coefficient can be tens of μV/K off, since the sums count no state over 18 kT from the Fermi level. At 300 K the gap is too wide for the sums to give them.", "The highest power factor is sought among the dopings of 10¹⁷ to 10²¹ per cm³ that give the coefficient the carriers' own sign, and leave the Fermi level within 0.5 eV of the gap. At 600 and 900 K it is still rising at one of those limits."]}, "run_times": {"this_property": ["r²SCAN+SOC single point with band energies, 4 runs (16 atoms, 48 k-points): from 16 s (bands at 20 k-points) to 49 s (bands at 152 k-points) on 16 vCPUs (AMD EPYC), summing to 2.3 min.", "BoltzTraP2, band interpolation and Boltzmann transport (16 atoms, 14 bands, 381 irreducible k-points): 11 s on 4 vCPUs (Intel Xeon).", "BoltzTraP2, band interpolation and search for valleys (16 atoms, 14 bands, 381 irreducible k-points): 6 s on 4 vCPUs (Intel Xeon).", "Together these used 37 vCPU-minutes."]}}